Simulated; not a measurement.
{"formula": "CsUF5", "space_group": "Imma", "property": "magnetic ground state among collinear orders", "method": {"name": "r²SCAN+U (U = 1 eV on uranium)", "program": "dft", "known_error": "On oxides and halides of Ce and uranium we have tested it on only two measured magnets, which are too few to give its error."}, "notes": ["The moments are spins alone, and a site's is that within a sphere whose radius is about 0.4 of its atom's shortest bond.", "The values with spin–orbit coupling rest on a further run, with no atom moved and the spins started along c. All the others leave it out. A small change in an actinide's spin doesn't show that the coupling matters little.", "The moments on uranium are the spins alone, without the orbital moment, which opposes the spin and is usually as large or larger. The real moments on uranium, and their order, may be quite different, or they may vanish.", "In our tests on UO₂, CeO₂ and CeF₃, the gap in r²SCAN+U was about 1 to 3 eV too narrow (against the measured gaps in Chen and Kaltsoyannis, J. Phys. Chem. C 126, 11426, 2022; Lukens et al., Chemical Science, 2023; and Itoh et al., Journal of Luminescence, 2009).", "With spin–orbit coupling a gap in r²SCAN+U is usually too narrow, so it needn't be nearer the real one than the gap without."], "caution": "Some of these results are doubtful; see the notes after them.", "structure": {"cell": {"a": 8.717, "b": 8.893, "c": 8.613}, "sites": [["Cs", "4e", 0, 0.25, 0.4752], ["U", "4a", 0, 0, 0], ["F", "4e", 0, 0.25, 0.0757], ["F", "8f", 0.2454, 0, 0], ["F", "8h", 0, 0.0517, 0.7586]], "relaxed_in": "r²SCAN+U (U = 1 eV on uranium)", "starting_structure": "a calculated one from the Alexandria database"}, "values": {"magnetic_order": "antiferromagnetic", "kind_of_order_is_decided_in_this_method": false, "net_moment_μB_per_formula_unit": 0.0, "site_moments_μB": {"U": [1.63, -1.63]}, "with_spin_orbit": {"sizes_of_spin_moments_μB": {"U": 1.55}}, "without_it_on_the_same_k_points": {"sizes_of_spin_moments_μB": {"U": 1.63}}, "list_of_orders": [{"order": "spins opposed in all of the U–U pairs at 4.45 Å and half at 6.13 Å", "energy_meV_per_magnetic_atom": -0.1}, {"order": "the ground state's order (spins opposed in all of the U–U pairs at 4.45 Å and all at 6.13 Å)", "energy_meV_per_magnetic_atom": -0.1}, {"order": "spins opposed in half of the U–U pairs at 4.45 Å and half at 6.13 Å", "energy_meV_per_magnetic_atom": -0.1}, {"order": "spins opposed in all of the U–U pairs at 4.45 Å and none at 6.13 Å", "energy_meV_per_magnetic_atom": -0.1}, {"order": "parallel spins", "energy_meV_per_magnetic_atom": 0}]}, "ground_state": {"method": "r²SCAN+U", "program": "dft", "energy_above_hull_meV_per_atom": 90}, "notes_on_the_results": {"notes": ["By their coarse meshes of k-points, the list's energies can be several meV off.", "The lowest orders that were compared lie within 1 meV per magnetic atom of each other, so in this method the crystal would order only below about 10 K, if at all, unless other pairs of spins couple more strongly.", "The crystal lies 90 meV per atom above another structure of this formula, one built by analogy with a form of CsTbF₅, in space group Cmce.", "The magnetic order is undecided, since the lowest states are too close to rank with confidence. One of them has a net moment of 2.0 μB per formula unit, and the values are for another. Spins are opposed in all of the U–U pairs at 4.45 Å and in all at 6.13 Å. The spins form alternating (110) layers, 3.1 Å apart. The pairs that F bridges at over 140° are U–F–U at 4.45 Å (147°), all opposed.", "This is the lowest state found from eight collinear starts. The list's distances and energies, per U, are from rougher runs with fewer k-points, on the structure relaxed from parallel spins. With the full k-points, and relaxed only where that promised a gain, this state lies 0.1 meV per U below parallel spins. Relaxing this order promised next to no gain, so its structure is the one to which the parallel start relaxed. In the rougher runs, an opposed order at −0.1 meV per U has a gap in r²SCAN+U that is 0.05 eV wider than parallel spins'. The list leaves out further states, from 0.0 up.", "An order of the f orbitals strains the crystal by up to 0.2% and shifts atoms by up to 0.03 Å, which is averaged out in the structure that is given.", "The electrons with a U may settle in several states, and this is the lowest that a search found in this cell. The orbitals with a U have less symmetry than the starting structure, and the atoms were free to follow. A run that starts from free atoms' orbitals, with high parallel spins, ends instead in another insulating state. That lies 3 meV per atom above the lowest state that a search of the orbitals finds, with both on a starting guess that a learned potential had relaxed and DFT hadn't."]}}